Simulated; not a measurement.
{"material": "amorphous Si₅₀Li₂₃Al₁₅Sr₁₂ oxide", "nominal_atomic_percent": {"Al": 6.1, "Li": 9.35, "O": 59.35, "Si": 20.33, "Sr": 4.88}, "how_its_cells_were_made": "The learned potential PET-MAD-S 1.6 cooled 6 melts of about 102 atoms (starting temperature 4000 to 4400 K) at 110 to 120 K/ps, with its pressure corrected to DFT's, to 45% of their starting temperature, and then to 300 K in a few ps. VASP, in r²SCAN+rVV10 without spin, then relaxed each glass's atoms and volume at 0 K. Springs kept the hot anions from pairing. So fast a quench leaves more disorder than a real glass has, and the composition may really crystallise or unmix.", "cell": "Number 5 of 6. One cell's values scatter about the glass's.", "atoms_in_the_cell": {"Al": 6, "Li": 8, "O": 58, "Si": 20, "Sr": 5}, "structure": {"method": "A learned potential's quench, last relaxed in r²SCAN+rVV10 by our DFT code.", "cubic_cell_side_angstrom": 10.816, "positions_angstrom": {"Al": [[8.17, 3.32, 8.78], [4.57, 5.69, 4.58], [3.4, 3.6, 0.09], [10.43, 10.8, 0.95], [9.1, 9.16, 8.24], [4.7, 9.99, 0.18]], "Li": [[2.55, 4.61, 2.93], [9.54, 1.22, 3.47], [0.3, 8.13, 2.65], [8.48, 2.78, 0.61], [6.91, 0.29, 8.81], [2.19, 1.15, 10.45], [6.09, 7.5, 0.81], [9.76, 7.03, 4.61]], "O": [[8.67, 5.8, 5.38], [0.23, 1.09, 2.16], [7.75, 8.55, 1.36], [4.22, 6.89, 3.34], [5.33, 7.91, 8.16], [2.32, 3.9, 7.35], [4.69, 8.63, 1.32], [7.29, 6.01, 1.35], [3.33, 6.66, 8.81], [9.4, 6.84, 2.72], [3.94, 9.83, 9.46], [3.44, 8.74, 7.05], [4.13, 0.43, 1.24], [9.62, 2.92, 4.3], [0.73, 10.43, 6.12], [7.78, 4.27, 10.16], [6.48, 10.55, 2.53], [9.2, 9.02, 6.51], [3.48, 6.55, 0.77], [10.13, 3.49, 1.31], [9.07, 4.39, 7.74], [2.22, 6.49, 6.54], [3.13, 4.64, 4.86], [9.38, 2.41, 9.65], [0.14, 1.6, 7.8], [2.2, 8.24, 2.46], [2.23, 4.78, 10.24], [6.88, 4.14, 6.36], [7.02, 2.21, 8.12], [0.12, 8.53, 4.52], [8.69, 0.25, 1.14], [1.85, 2.64, 0.74], [5.59, 4.48, 3.78], [1.21, 7.07, 10.42], [9.51, 6.94, 0.08], [1.16, 3.39, 3.18], [1.14, 2.06, 5.33], [4.66, 2.96, 7.16], [9.26, 10.67, 4.56], [2.66, 1.28, 7.17], [10.51, 8.61, 9.06], [5.02, 4.35, 10.48], [6.42, 10.35, 10.74], [6.61, 3.7, 1.48], [8.94, 0.05, 8.61], [0.62, 4.63, 5.45], [3.85, 3.84, 1.87], [6.31, 6.45, 10.05], [0.27, 0.53, 10.22], [5.65, 10.43, 7.42], [10.74, 9.07, 0.93], [7.36, 6.35, 7.59], [7.69, 8.5, 8.99], [4.7, 6.45, 6.15], [6.22, 1.73, 5.53], [3.32, 2.42, 9.48], [5.29, 2.0, 2.96], [4.23, 10.67, 3.94]], "Si": [[6.73, 7.26, 8.73], [4.62, 9.41, 8.04], [2.64, 6.32, 10.22], [5.32, 3.55, 2.45], [3.26, 2.68, 7.92], [10.09, 1.07, 9.08], [8.08, 5.21, 6.71], [2.08, 4.94, 6.09], [10.72, 8.02, 10.51], [3.59, 7.63, 2.0], [10.19, 9.67, 5.38], [6.25, 2.7, 6.77], [1.11, 1.1, 6.64], [6.49, 4.93, 0.1], [4.96, 0.43, 2.63], [8.54, 7.1, 1.41], [3.67, 7.08, 7.26], [0.3, 3.27, 4.59], [7.38, 10.14, 1.2], [0.62, 2.65, 1.76]], "Sr": [[10.59, 4.69, 10.04], [8.22, 4.62, 3.37], [6.93, 10.34, 5.29], [3.83, 2.09, 4.92], [2.52, 8.94, 4.73]]}}, "density": {"method": "The volume that VASP's r²SCAN+rVV10 gave after the learned potential's quench.", "known_error": "It was 4% from the measured density (root mean square) in 45 oxide glasses and dense films.", "g_per_cm3": 2.82}, "thermal_conductivity": {"method": "Calculated by the harmonic theory of Allen and Feldman, in r²SCAN+rVV10 without spin, by our plane-wave PAW DFT code. That relaxed the cell's atoms again at its volume, to 0.003 eV/Å, and found its force constants by perturbation theory, at 500 eV and Γ. They were interpolated to 4×4×4 wavevectors, with the long-ranged forces of the Born charges. A mode's diffusivity sums its couplings to the others by the heat flux, and we gave that sum's delta function a Gaussian's standard deviation of 1.4 meV, which is four spacings of the lower half of the modes. The modes have Bose–Einstein statistics, and the structure is frozen at every temperature. Anharmonicity, the long free paths of sound waves, any electrons' heat and a film's interfaces are left out.", "known_error": "It usually reads low, and it failed its check on films. For about 55 bulk oxide glasses at room temperature, it gave a median 0.8 of the measured value, and 0.65 to 1.1 for eight in ten. About a quarter of those were measured as diffusivities, which we multiplied by our own heat capacities. For 19 oxide and nitride films the median was 0.8 too, but that range was 0.5 to 1.6, and it predicted the changes between one laboratory's films no better than assuming none. In–Zn and In–Ga–Zn oxides read 0.45 to 0.75, and no oxide of Hf or Zr could be checked. Other temperatures are nearly unchecked, and the cold values can be much lower still, as Si₃N₄'s was at 100 K.", "at_300_k_w_per_m_k": 0.894, "along_x_y_and_z_at_300_k_w_per_m_k": [0.84, 0.896, 0.945], "by_temperature_w_per_m_k": {"100 K": 0.424, "150 K": 0.604, "200 K": 0.732, "250 K": 0.825, "300 K": 0.894, "400 K": 0.985, "500 K": 1.04, "600 K": 1.08}}, "dielectric_response": {"method": "Perturbation theory in r²SCAN+rVV10 by our DFT code, on a shifted 2×2×2 mesh, with the ions' part from the harmonic modes at Γ. One soft mode can dominate that part in a cell.", "known_error": "These weren't themselves checked against measurements. In 356 oxide cells both constants were a median 2% above those of a method in VASP, whose static constant erred by about 25% against measured oxides. That one was 1.6 to 1.8 times too high for five of nine films with much La or Zr, and only 0.4 to 0.6 of the four highest measured constants, those of Nb₂O₅, SrTa₂O₆, LaLuO₃ and a bismuth borate.", "electronic_dielectric_constant": 2.47, "static_dielectric_constant": 6.8, "mean_born_charges_e": {"Al": 2.65, "Li": 1.06, "O": -1.71, "Si": 3.13, "Sr": 2.4}}, "run_times": ["r²SCAN+rVV10 relaxation, perturbation theory with a field and Allen–Feldman sums in our DFT code (97 atoms): 392 s on 16 vCPUs (AMD EPYC)."]}